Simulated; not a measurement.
{"formula": "Fe2ZrF8", "space_group": "C2/m", "property": "effective masses", "method": {"name": "r²SCAN+U without spin–orbit coupling or phonons, as the bare bands' conductivity masses, averaged over each edge's carriers at 300 K", "program": "The DFT code and BoltzTraP2 26.3.1"}, "notes": ["A carrier's mass is the harmonic mean over directions.", "The distance to the next band is the least at one k-point, among the states within 0.1 eV of the edge.", "The moments are held in their order, which a real crystal may have lost at 300 K. Another order, even of nearly the same energy, can halve or double a heavy mass.", "Values are capped at 50 mₑ. A heavier mass is only rough, and the interpolation's noise can make it far too light.", "These masses can depend strongly on the U, and with the same U two codes differed by a quarter in one of our tests. Real carriers in such a crystal may hop as small polarons, which are left out.", "The remaining notes are on the crystal's structure and ground state.", "In our tests on five chlorides and bromides, the gap in r²SCAN with a U was up to 1.5 eV too narrow. We have tested no fluoride, whose gap may be several eV too narrow.", "r²SCAN+U can choose the wrong magnetic order, or give one to a crystal that really has none."], "caution": "Some of these results are doubtful; see the notes after them.", "structure": {"cell": {"a": 9.479, "b": 7.106, "c": 4.376, "beta": 95.19}, "sites": [["Fe", "4i", 0.3785, 0, 0.7255], ["Zr", "2a", 0, 0, 0], ["F", "4i", 0.1713, 0, 0.7542], ["F", "4i", 0.409, 0, 0.2383], ["F", "8j", 0.1006, 0.2046, 0.2514]], "relaxed_in": "r²SCAN+U (U = 2.5 eV on Fe)", "starting_structure": "a calculated one from the Alexandria database"}, "values": {"electron_mass_mₑ": 4.3, "electron_masses_by_direction_mₑ": {"at 6° from c": 2.4, "at 6° from the normal to the bc plane": 6.0, "along b": 7.8}, "electron_density_of_states_mass_mₑ": 3.4, "effective_density_of_conduction_states_at_300_K_per_cm3": 1.6e+20, "distance_to_the_next_conduction_band_of_its_spin_eV": 0.17, "hole_mass_mₑ": "over 50", "hole_masses_by_direction_mₑ": {"along b": "over 50", "at 6° from c": "over 50", "at 6° from the normal to the bc plane": "over 50"}, "hole_density_of_states_mass_mₑ": 27, "effective_density_of_valence_states_at_300_K_per_cm3": 3.5e+21, "distance_to_the_next_valence_band_of_its_spin_eV": 0.1}, "ground_state": {"method": "r²SCAN+U", "program": "dft", "energy_above_hull_meV_per_atom": 70, "magnetic_order": "antiferromagnetic"}, "notes_on_the_results": {"notes": ["Holes: 63 mₑ along b, 480 at 6° from c and 990 at 6° from the normal to the bc plane, with a harmonic mean of 160. Their density-of-states mass, with all bands and valleys, is 26.9 mₑ. At the edge's own wavevector, the next band of its spin lies 0.12 eV lower. Among the states within 0.1 eV of the edge, that vertical distance falls to about 0.10 eV.", "The magnetic cell is twice as large as the crystal's primitive cell. That folds the bands, so the next band can be the same one, brought from another wavevector."], "on_the_method": {"known_error": "We have no test on magnets or on bands as narrow as its electrons' and holes', whose masses depend strongly on the functional and the U, and whose real carriers often hop as small polarons."}}, "run_times": {"this_property": ["r²SCAN+U single point with band energies, 5 runs (22 atoms, 144 k-points, spin-polarised): from 31 s (bands at 55 k-points) to 90 s (bands at 320 k-points) on 16 vCPUs (AMD EPYC), summing to 4.9 min.", "BoltzTraP2, band interpolation and Boltzmann transport (22 atoms, 16 bands, 381 irreducible k-points): 8 s on 4 vCPUs (AMD EPYC).", "Together these used 79 vCPU-minutes."]}}